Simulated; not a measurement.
{"material": "amorphous MgAl₂O₄", "defect": "F in place of O", "method": "These results are calculated by density functional theory, in the hybrid HSE06 unless a key names another functional. The film is modelled by 6 periodic cells, with no surface, which were chosen from 8 for a low energy and a wide gap. First the learned potential PET-MAD-S 1.6 quenched them from the melt at about 60 K/ps, with springs to keep hot anions from pairing. r²SCAN then aged each by keeping whichever of over 100 local disturbances lowered it, and r²SCAN+rVV10 relaxed it to zero stress. Plain r²SCAN then relaxed its atoms once more. Each site is a random O atom of a cell. The film only relaxes about the defect, and isn't melted or annealed with it, so an impurity that was there during growth may be bonded otherwise. Our plane-wave PAW DFT code relaxed each charge at fixed volume and spin, first in r²SCAN (500 eV) from distorted starts and from the neighbouring charges' structures, and then in HSE06 (450 eV) from the best of those, at the k-point (¼, ¼, ¼), with Γ too for the band edges. Spin–orbit coupling and zero-point motion are left out. Charged cells have Kumagai and Oba's correction, and vertical levels that of Gake et al., both in our own code, with the film's dielectric constants from perturbation theory in r²SCAN, at Γ in one to three of its cells.", "known_error": "In our tests, mostly on vacancies, H and main-group guests in oxides and nitrides, a site's thermodynamic level in HSE06 moved by 0.05 eV in VASP at the same structures (root mean square), by 0.2 in a cell four times as large, and by 0.2 with 60% more starts, which moved a mean of six sites by 0.1. Most hardly moved, and a few by 1 eV or more. Those starts moved HSE06's vertical levels by 0.4 eV, and formation energies in both HSE06 and r²SCAN by 0.2, apart from two sites in Si₃N₄. Where we compared them, HSE06's gaps of such cells lay from about 1.5 eV under measured ones (SiO₂ and AlN) to about 1 over (Nb₂O₅), so whether a level near an edge is in a real film's gap isn't settled.", "check_against_measurements": "In HSE06, eleven vertical levels in amorphous oxides were 0.9 eV from measured absorption, photoemission and detrapping energies (root mean square), which misses our bar of 0.6, though an absorption also has the attraction that these leave out. The error in a change was 1.2 eV, against 2.1 for predicting none. HSE06's thermodynamic levels in two silicate glasses failed against redox potentials in melts: under 80% of pairs were in order, and changes were worse than predicting none. A melt compensates each charge and these cells don't, and the errors follow the defect's charge, by about 1 eV for each unit.", "definitions": "A level is the Fermi level at which two relaxed charges are equal in energy, whatever barrier lies between them. A vertical level keeps the atoms of its first charge, and has no attraction between electron and hole. Each method's edges are its own highest filled and lowest empty levels of the same cell with nothing added. They can be tail states, and they and the film's own traps can lie on the miscoordinated atoms that a fast quench leaves. U is the level at which a charge gains an electron less that at which it loses one. It is given only at sites where every carrier is on or beside the defect, so its mean needn't be the difference of the mean levels. A carrier counts as spread if under about half of it lies in a sphere of 15 atoms' volume. So small a cell can't hold a shallow, hydrogen-like state. A state with no unpaired electron is spin-restricted. Each method has its own state of each charge, which is the lowest that it found, except that one with a spread carrier has to be 0.7 eV lower to count, and one with a carrier trapped elsewhere 0.5 eV. Charges that weren't tried can be lower, as the film itself can trap further carriers. A bond is any contact within 0.45 Å of the covalent radii's sum that no third atom bridges at over 80°. Formation energies have the Fermi level at the method's own valence edge, and exchange atoms with F₂ molecules and O₂ molecules. They leave out what the glass itself gained, where undoing the defect shows a gain.", "charges_tried": ["+1", "0", "−1"], "sites": 6, "levels": [{"charges": "+1/0", "above_valence_edge_in_hse06_ev": {"mean": 5.16, "standard_deviation": 0.19, "sites": 6}, "below_conduction_edge_in_hse06_ev": {"mean": 0.02, "standard_deviation": 0.28, "sites": 6}, "above_valence_edge_by_site_in_hse06_ev": [5.24, 4.87, 5.02, 5.38, 5.32, 5.13], "above_valence_edge_where_all_carriers_are_on_or_beside_the_defect_in_hse06_ev": {"mean": 5.22, "standard_deviation": 0.15, "sites": 5}, "above_valence_edge_in_r2scan_ev": {"mean": 4.24, "standard_deviation": 0.17, "sites": 6}, "notes_on_hse06": ["At 5 of the 6 sites the spin changes on the atoms beside the F, and hardly on the F itself.", "At 3 of the 6 sites it lies above the conduction edge, so charge 0 is at best metastable.", "At 1 of the 6 sites a carrier lies mainly on the film's atoms beyond the defect's first neighbours at charge 0, in a trap that the film has anyway or that the defect made."]}, {"charges": "0/−1", "above_valence_edge_in_hse06_ev": {"mean": 4.32, "standard_deviation": 0.22, "sites": 6}, "below_conduction_edge_in_hse06_ev": {"mean": 0.85, "standard_deviation": 0.18, "sites": 6}, "above_valence_edge_by_site_in_hse06_ev": [4.45, 4.62, 4.23, 4.09, 4.1, 4.46], "above_valence_edge_where_all_carriers_are_on_or_beside_the_defect_in_hse06_ev": {"mean": 4.38, "standard_deviation": 0.13, "sites": 3}, "above_valence_edge_in_r2scan_ev": {"mean": 3.54, "standard_deviation": 0.22, "sites": 6}, "notes_on_hse06": ["At 3 of the 6 sites the spin changes on the atoms beside the F, and hardly on the F itself.", "At 2 of the 6 sites a carrier lies mainly on the film's atoms beyond the defect's first neighbours at charge −1, in a trap that the film has anyway or that the defect made.", "At 1 of the 6 sites a carrier lies mainly on the film's atoms beyond the defect's first neighbours at charge 0 and −1, in a trap that the film has anyway or that the defect made."]}, {"charges": "+1/−1", "above_valence_edge_in_hse06_ev": {"mean": 4.74, "standard_deviation": 0.07, "sites": 6}, "below_conduction_edge_in_hse06_ev": {"mean": 0.43, "standard_deviation": 0.14, "sites": 6}, "above_valence_edge_by_site_in_hse06_ev": [4.84, 4.75, 4.63, 4.73, 4.71, 4.79], "above_valence_edge_where_all_carriers_are_on_or_beside_the_defect_in_hse06_ev": {"mean": 4.75, "standard_deviation": 0.11, "sites": 3}, "above_valence_edge_in_r2scan_ev": {"mean": 3.89, "standard_deviation": 0.07, "sites": 6}, "notes_on_hse06": ["At 3 of the 6 sites a carrier lies mainly on the film's atoms beyond the defect's first neighbours at charge −1, in a trap that the film has anyway or that the defect made."]}], "vertical_levels": [{"from_charge": "0", "to_charge": "+1", "above_valence_edge_in_hse06_ev": {"mean": 2.7, "standard_deviation": 0.59, "sites": 4}, "below_conduction_edge_in_hse06_ev": {"mean": 2.46, "standard_deviation": 0.64, "sites": 4}, "above_valence_edge_by_site_in_hse06_ev": [2.69, null, 1.87, null, 3.01, 3.21], "notes_on_hse06": ["At 2 of the 6 sites there is no value, as a carrier lay away from the defect, the orbital nearest the gap wasn't the defect's, the changed state wasn't found on it, or a calculation failed. The mean leaves such sites out."]}, {"from_charge": "−1", "to_charge": "0", "above_valence_edge_in_hse06_ev": {"mean": 2.61, "sites": 1}, "below_conduction_edge_in_hse06_ev": {"mean": 2.73, "sites": 1}, "above_valence_edge_by_site_in_hse06_ev": [2.61, null, null, null, null, null], "notes_on_hse06": ["At 5 of the 6 sites there is no value, as a carrier lay away from the defect, the orbital nearest the gap wasn't the defect's, the changed state wasn't found on it, or a calculation failed. The mean leaves such sites out."]}], "u_by_charge_in_hse06_ev": {"0": {"mean": -0.75, "standard_deviation": 0.07, "sites": 3}}, "states_in_hse06": [{"charge": "+1", "sites_where_it_is_the_lowest_of_the_charges_tried_somewhere_in_the_gap": 6, "sites_by_unpaired_electrons": {"0": 6}, "bonds_of_the_added_F": {"Al": {"mean_number": 1.7, "mean_length_angstrom": 1.88}, "Mg": {"mean_number": 1.2, "mean_length_angstrom": 2.1}}, "formation_energy_in_hse06_ev": {"mean": -3.19, "standard_deviation": 0.34, "sites": 6}, "formation_energy_in_r2scan_ev": {"mean": -2.27, "standard_deviation": 0.34, "sites": 6}}, {"charge": "0", "sites_by_where_its_carriers_lie": {"on or beside the defect": 5, "some trapped elsewhere in the film": 1}, "sites_where_it_is_the_lowest_of_the_charges_tried_somewhere_in_the_gap": 0, "sites_by_unpaired_electrons": {"1": 6}, "sites_by_element_with_most_spin": {"Al": 5, "Mg": 1}, "the_guests_spin_and_bonds_are_of": "the 5 of these sites with no carrier elsewhere", "spin_on_the_added_F_where_the_state_has_unpaired_electrons": {"mean": 0.07, "standard_deviation": 0.03, "sites": 5}, "bonds_of_the_added_F": {"Al": {"mean_number": 1.8, "mean_length_angstrom": 1.93}, "Mg": {"mean_number": 1.4, "mean_length_angstrom": 2.14}}, "formation_energy_in_hse06_ev": {"mean": 1.97, "standard_deviation": 0.41, "sites": 6}, "formation_energy_in_r2scan_ev": {"mean": 1.96, "standard_deviation": 0.41, "sites": 6}}, {"charge": "−1", "sites_by_where_its_carriers_lie": {"on or beside the defect": 3, "some trapped elsewhere in the film": 3}, "sites_where_it_is_the_lowest_of_the_charges_tried_somewhere_in_the_gap": 6, "sites_by_unpaired_electrons": {"0": 6}, "the_guests_spin_and_bonds_are_of": "the 3 of these sites with no carrier elsewhere", "bonds_of_the_added_F": {"Mg": {"mean_number": 1.7, "mean_length_angstrom": 2.15}, "Al": {"mean_number": 1.3, "mean_length_angstrom": 1.86}}, "formation_energy_in_hse06_ev": {"mean": 6.3, "standard_deviation": 0.42, "sites": 6}, "formation_energy_in_r2scan_ev": {"mean": 5.5, "standard_deviation": 0.44, "sites": 6}}], "film": {"cells": 6, "atoms_in_a_cell": {"Al": 30, "Mg": 15, "O": 60}, "atoms_of_all_its_cells_by_number_of_bonds_in_r2scan": {"Al": {"4": 115, "5": 57, "6": 8}, "Mg": {"4": 20, "5": 57, "6": 13}, "O": {"2": 4, "3": 202, "4": 148, "5": 6}}, "density_in_r2scan_rvv10_g_per_cm3": 3.08, "static_dielectric_constant_in_r2scan": 8.49, "electronic_dielectric_constant_in_r2scan": 2.8, "gap_in_hse06_ev": 5.17, "gap_in_r2scan_ev": 4.1, "cells_found_to_trap_one_hole_stably_with_nothing_added_in_hse06": "6 of 6", "level_of_that_hole_above_valence_edge_in_hse06_ev": {"mean": 0.69, "standard_deviation": 0.19, "sites": 6}, "cells_found_to_trap_one_electron_stably_with_nothing_added_in_hse06": "1 of 6"}, "run_times": ["a batch of r²SCAN relaxations in our DFT code, 90 runs (105 atoms): 10 to 822 s each on 16 vCPUs (AMD EPYC).", "a batch of r²SCAN single points in our DFT code, 6 runs (105 atoms): 8 to 11 s each on 16 vCPUs (AMD EPYC).", "a batch of HSE06 relaxations in our DFT code, 33 runs (2 to 105 atoms): 12 to 694 s each on 16 vCPUs (AMD EPYC).", "a batch of HSE06 single points in our DFT code, 10 runs (105 atoms): 19 to 194 s each on 16 vCPUs (AMD EPYC)."]}